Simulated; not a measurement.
{"formula": "MgIr2Ga3", "space_group": "Cmmm", "property": "Bader charges", "method": {"name": "r²SCAN, with Bader's analysis of the density", "program": "our DFT code", "known_error": "In our tests on over 100 crystals, our DFT code's and VASP's mean charges of an element differed by 0.01 e in the median, and by about 0.3 e at most, in perchlorates, where our DFT code's match a calculation with all the electrons."}, "notes": ["Sites are numbered by element in the order of the structure's list, and are given only where an element's atoms differ by 0.05 e or more.", "A Bader charge is not an oxidation state: in a salt it's usually smaller, and in an alloy it also counts how the atoms share the space.", "Our own script averages the atoms' charges, and gives any maximum of the density on a bond between two like atoms of a non-metal or metalloid to those atoms.", "Electrons between the atoms, as in an electride, count as an atom's unless the density has a maximum there.", "The values leave out spin–orbit coupling."], "values": {"mean_charges_e": {"Mg": 1.55, "Ir": -1.6, "Ga": 0.55}, "charges_of_unlike_sites_e": {"Ga1": 0.63, "Ga2": 0.51}, "mean_basin_volumes_Å3": {"Mg": 6.9, "Ir": 26.0, "Ga": 15.9}}, "structure": {"cell": {"a": 8.436, "b": 8.927, "c": 2.831}, "sites": [["Mg", "2a", 0, 0, 0], ["Ir", "4j", 0, 0.2647, 0.5], ["Ga", "2b", 0.5, 0, 0], ["Ga", "4e", 0.25, 0.25, 0]], "relaxed_in": "r²SCAN", "starting_structure": "a calculated one from the Alexandria database"}, "ground_state": {"method": "r²SCAN", "program": "our DFT code", "energy_above_hull_meV_per_atom": 75, "magnetic_order": "none"}, "notes_on_the_results": {"notes": ["The remaining notes are on the crystal's structure and ground state.", "The crystal's relaxation began in space group Cmcm with 12 atoms in the primitive cell, and ended within 0.03 Å of the higher symmetry of space group Cmmm."]}, "run_times": {"this_property": ["Our DFT code, r²SCAN single point with Bader charges (6 atoms, 832 k-points): 32 s on 4 vCPUs (Intel Xeon)."]}}